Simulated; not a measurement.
{"formula": "La2NiGa3", "space_group": "Fmmm", "property": "orbital make-up of the electronic states", "method": {"name": "r²SCAN, with Löwdin's projections of the states", "program": "our DFT code", "known_error": "In our tests on 61 crystals, our DFT code and VASP agreed within 0.05 eV on a centre and 1 point on a share nine times in ten, but another choice of orbitals often changes a share by 10 to 60% of itself, and typically moves a centre by 0.1 eV, or by 0.3 for an early metal's d and 0.7 for a metal's p."}, "notes": ["Our DFT code projects the states on free atoms' orbitals, made orthogonal by Löwdin's method, and our own script averages over energy, so counts and shares are approximate.", "A shell's centre is the mean energy of the middle 80% of its filled states, over all its element's atoms, and its marks are the means around their 10% and 90% points. Its count includes its share of the bonds, so a formally empty shell has one too.", "Energies are from the Fermi level, and states are counted down to −12 eV, or −17 for La 5d, Ga 4s and Ga 4p. A shell may have gaps between its marks, so its centre is a mean and needn't be a level. Weight in a distant band can pull a mark far out, and the centre too.", "Densities of states are of both spins, and are converged to about 5%, except beside narrow peaks and in dips. Those at the Fermi level are averaged over about 0.1 eV, so beside a steep edge they take in its tail.", "The rest of the states lies in shells that aren't named, such as most elements' outer s, or in no orbital, as between the atoms. Most metals' empty p shells aren't projected on, so their neighbours' counts and shares take in part of that weight.", "The d shell of La is wide enough to take in part of the neighbours' states, so its weight in the filled states and at the Fermi level can be too high.", "The f shell of La is empty in the free atom, so its count is mixed in from other states, and its weight in the filled states and at the Fermi level depends much on the projection."], "values": {"filled_shells": {"La 5d": {"electrons_per_atom": 2.0, "centre_eV": -1.92, "lower_mark_eV": -6.3, "upper_mark_eV": -0.2}, "La 4f": {"electrons_per_atom": 0.1, "centre_eV": -1.22, "lower_mark_eV": -4.0, "upper_mark_eV": -0.1}, "Ni 3d": {"electrons_per_atom": 8.9, "centre_eV": -1.62, "lower_mark_eV": -2.3, "upper_mark_eV": -0.8}, "Ga 4s": {"electrons_per_atom": 1.1, "centre_eV": -6.31, "lower_mark_eV": -8.1, "upper_mark_eV": -2.8}, "Ga 4p": {"electrons_per_atom": 2.2, "centre_eV": -2.04, "lower_mark_eV": -6.0, "upper_mark_eV": -0.3}}, "states_at_the_fermi_level_per_eV_per_atom": 0.97, "mean_states_per_eV_per_atom_in_ranges_from_the_fermi_level": {"−1.5 to 0 eV": 0.96, "−0.3 to 0 eV": 0.87, "0 to 0.3 eV": 0.9, "0 to 1.5 eV": 0.55}, "shares_at_the_fermi_level_percent": {"Ga 4p": 38, "La 5d": 37, "Ni 3d": 14, "La 4f": 4, "Ga 4s": 1, "the rest": 6}, "states_at_the_fermi_level_per_eV_per_atom_of_its_element": {"La 5d": 1.09, "La 4f": 0.11, "Ni 3d": 0.84, "Ga 4s": 0.023, "Ga 4p": 0.73}}, "structure": {"cell": {"a": 8.665, "b": 8.599, "c": 14.747}, "sites": [["La", "8f", 0.25, 0.25, 0.25], ["La", "8g", 0.2379, 0, 0], ["Ni", "8i", 0, 0, 0.1652], ["Ga", "8i", 0, 0, 0.3289], ["Ga", "16m", 0, 0.2471, 0.0857]], "relaxed_in": "r²SCAN", "starting_structure": "a calculated one from the Alexandria database"}, "ground_state": {"method": "r²SCAN", "program": "our DFT code", "energy_above_hull_meV_per_atom": 76, "magnetic_order": "none"}, "notes_on_the_results": {"notes": ["Within 1.5 eV of the Fermi level the density of states, per eV and atom and averaged over about 0.1 eV, is highest (2.15) at the lower end of that range. Within 1.5 eV of the Fermi level it is lowest (0.13) at the upper end of that range."]}, "run_times": {"this_property": ["Our DFT code, r²SCAN single point with density of states (12 atoms, 7×7×7 k-mesh, 12×12×12 k-mesh for the density of states): 87 s on 16 vCPUs (Intel Xeon)."]}}